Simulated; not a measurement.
{"formula": "Y2Pd3Ga5", "space_group": "Cmc2_1", "property": "Bader charges", "method": {"name": "r²SCAN, with Bader's analysis of the density", "program": "our DFT code", "known_error": "In our tests on over 100 crystals, our DFT code's and VASP's mean charges of an element differed by 0.01 e in the median, and by about 0.3 e at most, in perchlorates, where our DFT code's match a calculation with all the electrons."}, "notes": ["Sites are numbered by element in the order of the structure's list, and are given only where an element's atoms differ by 0.05 e or more.", "A Bader charge is not an oxidation state: in a salt it's usually smaller, and in an alloy it also counts how the atoms share the space.", "Our own script averages the atoms' charges, and gives any maximum of the density on a bond between two like atoms of a non-metal or metalloid to those atoms.", "Electrons between the atoms, as in an electride, count as an atom's unless the density has a maximum there."], "values": {"mean_charges_e": {"Y": 1.69, "Pd": -1.14, "Ga": 0.01}, "charges_of_unlike_sites_e": {"Pd1": -1.14, "Pd2": -1.05, "Pd3": -1.22, "Ga1": -0.09, "Ga2": 0.1, "Ga3": -0.05, "Ga4": 0.24, "Ga5": -0.17}, "mean_basin_volumes_Å3": {"Y": 15.2, "Pd": 21.5, "Ga": 16.9}}, "structure": {"cell": {"a": 4.364, "b": 24.611, "c": 6.682}, "sites": [["Y", "4a", 0, 0.016, 0], ["Y", "4a", 0, 0.3252, 0.0241], ["Pd", "4a", 0, 0.1058, 0.7286], ["Pd", "4a", 0, 0.275, 0.5359], ["Pd", "4a", 0, 0.4462, 0.7867], ["Ga", "4a", 0, 0.1042, 0.3333], ["Ga", "4a", 0, 0.2058, 0.8329], ["Ga", "4a", 0, 0.2087, 0.2331], ["Ga", "4a", 0, 0.3775, 0.4866], ["Ga", "4a", 0, 0.4494, 0.1849]], "relaxed_in": "r²SCAN", "starting_structure": "a calculated one from the Alexandria database"}, "ground_state": {"method": "r²SCAN", "program": "our DFT code", "energy_above_hull_meV_per_atom": 33, "magnetic_order": "none"}, "notes_on_the_results": {"notes": ["The remaining notes are on the crystal's structure and ground state.", "The crystal lies 33 meV per atom above another structure of this formula, one from Alexandria in space group Ibam."]}, "run_times": {"this_property": ["Our DFT code, r²SCAN single point with Bader charges (20 atoms, 336 k-points): 50 s on 16 vCPUs (Intel Xeon)."]}}